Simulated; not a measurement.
{"formula": "CaMg(CO3)2", "space_group": "R-3", "property": "point defect", "of": {"defect": "Ca vacancy"}, "method": {"name": "HSE06 supercell at one k-point, with the atoms held where r²SCAN left them after a search in PBEsol, and corrected for its size", "program": "VASP 6.6.1, with our DFT code for the band gap and the permittivities, and pydefect 0.10.1 for the correction", "known_error": "This sort of defect wasn't checked systematically, but donors' levels deeper than 0.1 eV were 0.3 eV from measured ones on average, and anion vacancies' 0.5 eV; it binds localised holes less deeply than our study in r²SCAN, by up to 2 eV in the widest gaps."}, "notes": ["Charges from +2 to −2 were calculated, in a supercell of 80 atoms whose images lie 9.6 Å apart. There, at one mean-value k-point, away from Γ, VASP relaxed 28 defect structures with PBEsol, and then, with r²SCAN, the best at each charge that the defect held. A relaxation stops, often at its first step in the second functional, once it is predicted to gain under 4 meV more in the first or 8 meV in the second, and that gain is counted. One that runs out of steps may have up to 50 meV left. The size correction (after Kumagai and Oba) uses a static permittivity of 6.4 to 8.0 by axis.", "Each charge's spin was chosen at a k-point that splits degenerate levels, and in PBEsol unless another came close there, so a higher one may be the true one. Only the nearest neighbours are listed, so longer bonds may be left out.", "The remaining notes are on the crystal's structure and ground state.", "The gap in r²SCAN is typically 20 to 30% too narrow, by our tests."], "caution": "Some of these results are doubtful; see the notes after them.", "values": {"host_band_gap_eV": 7.21, "stable_charges": null, "transition_levels": [{"charges": "+2/0", "above_valence_band_eV": null, "below_conduction_band_eV": null}, {"charges": "0/-1", "above_valence_band_eV": 1.15, "below_conduction_band_eV": 6.06}, {"charges": "-1/-2", "above_valence_band_eV": 1.57, "below_conduction_band_eV": 5.64}]}, "structure": {"cell": {"a": 4.81, "c": 15.937}, "sites": [["Ca", "3a", 0, 0, 0], ["Mg", "3b", 0, 0, 0.5], ["C", "6c", 0, 0, 0.2427], ["O", "18f", 0.0342, 0.2826, 0.2437]], "relaxed_in": "r²SCAN", "starting_structure": "a measured one from the Crystallography Open Database"}, "ground_state": {"method": "r²SCAN", "program": "our DFT code", "energy_above_hull_meV_per_atom": 0, "magnetic_order": "none"}, "notes_on_the_results": {"notes": ["VASP then ran HSE06 on four of the defect's structures and on the perfect cell, with the atoms held. Those are the states that were stable in r²SCAN or might become so, and the hybrid hasn't tested any other charge. The valence-band top is the perfect cell's highest level, moved by r²SCAN's step from its k-point to the true top, and the gap of 7.2 eV is HSE06's by our DFT code.", "As the Fermi level rises through the gap, the defect's charge seems to go from +2 to 0, then −1, then −2. (+2/0) isn't settled: at a charge of +1, a further electron may well be held like the one before it, but this method can't show by how much. Whatever that state's energy, the charges +2 and 0 cross 0.84 eV above the valence-band top and 6.37 eV below the conduction-band bottom. The charge of 0 may not be stable at all, since the state at a charge of +1 may lie lower. (0/−1) lies 1.15 eV above the valence-band top and 6.06 eV below the conduction-band bottom. (−1/−2) lies 1.57 eV above the valence-band top and 5.64 eV below the conduction-band bottom.", "Counting from the valence-band top, the study from r²SCAN's energies, in the same gap, has (+2/−1) unsettled at 0.54 eV; (−1/−2) at 2.76 eV. That study's energy at a charge of −1 isn't plain r²SCAN's, whose self-interaction tends to spread a carrier. The trapped hole's energy is taken from its orbital, as calculated in the same structure without that carrier. Not all of that study's levels are settled.", "At a charge of −2, its 6 nearest O (at first 2.38 Å away) move about 0.15 Å outwards. At a charge of −1, with one unpaired electron and 84% of the atoms' spin on two O, its 6 nearest O (at first 2.38 Å away) move about 0.1 Å outwards. At a charge of 0, one O atom nearby moves 2.1 Å towards the site, and then has 1 C at 1.25 Å, while one other O atom moves 2.0 Å, and two O have formed a bond of 1.49 Å. At a charge of +2, with two unpaired electrons and 98% of the atoms' spin on two O, one O atom nearby moves 2.0 Å, into the empty site, and then has 1 O at 1.21 Å.", "At a charge of 0, HSE06 leaves a force of 1.3 eV/Å, net of any in the perfect cell, on an atom, so that state might gain up to some tenths of an eV by relaxing. With self-interaction taken out, the study in r²SCAN traps a hole 2.76 eV from the valence-band top, at a charge of −1. Methods can differ by half an eV or more on such a carrier, even on one structure.", "At a charge of +2 at least one starting structure didn't settle, or rearranged the whole cell, and is left out. At a charge of 0 or above, the vacancy's holes can bond the anions around it in many ways. So further starting structures brought those anions together, or moved one towards the empty site. The most promising new structures, if any, were also relaxed in r²SCAN, and count where it finds them clearly lower. A still lower one isn't ruled out.", "HSE06 often makes so wide a gap too narrow, by a few tenths of an eV or, in the widest, by over 2 eV, so levels may lie further from one edge or both than is given, and one just inside the true gap may be missed."]}, "run_times": {"this_property": ["Our DFT code, r²SCAN single point (10 atoms, 98 k-points): 5 s on 4 vCPUs (AMD EPYC).", "Our DFT code, HSE06 single point with band energies (10 atoms, 4×4×4 k-mesh, bands at 3 k-points): 19 s on 16 vCPUs (AMD EPYC).", "Our DFT code, r²SCAN single point with band energies (10 atoms, 196 k-points, bands at 4 k-points): 6 s on 4 vCPUs (AMD EPYC).", "Our DFT code, r²SCAN DFPT Γ-point phonons, permittivity and Born charges with their ground state (10 atoms, 98 k-points, further k-points of its own for the field's response): 12 s on 16 vCPUs (AMD EPYC).", "pydefect, finite-size charge corrections, 32 runs: 2 to 4 s each on 4 vCPUs, summing to 75 s.", "Its runs, timed or not, include those on the perfect crystal, and the semilocal search for the defect's structures."]}}